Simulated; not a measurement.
{"formula": "C2H16B9N", "space_group": "P2_1", "property": "orbital make-up of the electronic states", "method": {"name": "r²SCAN+rVV10, with Löwdin's projections of the states", "program": "our DFT code", "known_error": "In our tests on 61 crystals, our DFT code and VASP agreed within 0.05 eV on a centre and 1 point on a share nine times in ten, but another choice of orbitals often changes a share by 10 to 60% of itself, and typically moves a centre by 0.1 eV, or by 0.3 for an early metal's d and 0.7 for a metal's p."}, "notes": ["Our DFT code projects the states on free atoms' orbitals, made orthogonal by Löwdin's method, and our own script averages over energy, so counts and shares are approximate.", "A shell's centre is the mean energy of the middle 80% of its filled states, over all its element's atoms, and its marks are the means around their 10% and 90% points. Its count includes its share of the bonds, so a formally empty shell has one too.", "Energies are from the valence-band top, and states are counted down to −12 eV. A shell may have gaps between its marks, so its centre is a mean and needn't be a level. Weight in a distant band can pull a mark far out, and the centre too.", "The shares of the highest filled and the lowest empty state are means over any states that are degenerate with them. Those within 0.3 eV can differ, since a flatter band nearby can outweigh that state.", "The rest of the states lies in shells that aren't named, such as most elements' outer s, or in no orbital, as between the atoms.", "The remaining notes are on the crystal's structure and ground state.", "In a crystal of molecules, the gap in r²SCAN+rVV10 was typically 35 to 45% narrower than by G₀W₀ in our tests."], "caution": "Some of these results are doubtful; see the notes after them.", "values": {"filled_shells": {"C 2p": {"electrons_per_atom": 2.7, "centre_eV": -6.0, "lower_mark_eV": -7.5, "upper_mark_eV": -3.2}, "H 1s": {"electrons_per_atom": 0.8, "centre_eV": -4.27, "lower_mark_eV": -8.5, "upper_mark_eV": -1.8}, "B 2p": {"electrons_per_atom": 2.4, "centre_eV": -3.81, "lower_mark_eV": -8.5, "upper_mark_eV": -1.1}, "N 2p": {"electrons_per_atom": 3.6, "centre_eV": -6.08, "lower_mark_eV": -11.0, "upper_mark_eV": -3.4}}, "shares_within_0.3_eV_of_the_valence_band_top_percent": {"B 2p": 80, "H 1s": 12, "C 2p": 6, "N 2p": 1, "the rest": 1}, "shares_within_0.3_eV_of_the_conduction_band_bottom_percent": {"B 2p": 47, "C 2p": 20, "H 1s": 17, "N 2p": 11, "the rest": 6}, "shares_of_the_highest_filled_state_percent": {"B 2p": 81, "H 1s": 11, "C 2p": 6, "the rest": 2}, "shares_of_the_lowest_empty_state_percent": {"B 2p": 47, "H 1s": 21, "C 2p": 16, "N 2p": 9, "the rest": 6}}, "structure": {"cell": {"a": 5.502, "b": 8.905, "c": 9.754, "beta": 90.32}, "sites": [["C", "2a", 0.0124, -0.0002, 0.1721], ["C", "2a", 0.1161, 0.5, 0.7011], ["H", "2a", 0.0596, -0.0027, 0.631], ["H", "2a", 0.0682, 0.1143, 0.147], ["H", "2a", 0.1054, 0.4562, 0.9092], ["H", "2a", 0.1063, 0.6674, 0.1105], ["H", "2a", 0.0954, 0.3444, 0.1083], ["H", "2a", 0.1721, 0.9276, 0.1816], ["H", "2a", 0.1865, 0.7769, 0.4001], ["H", "2a", 0.2373, 0.2218, 0.3936], ["H", "2a", 0.2761, 0.1495, 0.7796], ["H", "2a", 0.3187, 0.9343, 0.8043], ["H", "2a", 0.4039, 0.7192, 0.8476], ["H", "2a", 0.4326, 0.0152, 0.9899], ["H", "2a", 0.4352, 1.0031, 0.5167], ["H", "2a", 0.443, 0.8207, 0.6591], ["H", "2a", 0.4719, 0.2032, 0.6453], ["H", "2a", 0.4863, 0.3178, 0.8373], ["B", "2a", 0.1455, 0.5011, 0.3304], ["B", "2a", 0.2393, 0.4038, 0.1822], ["B", "2a", 0.2418, 0.6048, 0.1872], ["B", "2a", 0.2955, 0.6709, 0.3582], ["B", "2a", 0.3155, 0.337, 0.3505], ["B", "2a", 0.3503, 0.5046, 0.4655], ["B", "2a", 0.4966, 0.5084, 0.1247], ["B", "2a", 0.4818, 0.1974, 0.7833], ["B", "2a", 0.4776, 0.8293, 0.7931], ["N", "2a", 0.2189, 0.5006, 0.5991]], "relaxed_in": "r²SCAN+rVV10", "starting_structure": "a measured one from the Crystallography Open Database"}, "ground_state": {"method": "r²SCAN+rVV10", "program": "our DFT code", "energy_above_hull_meV_per_atom": 172, "magnetic_order": "none"}, "notes_on_the_results": {"notes": ["What a shell has below the lowest energy that is counted, as in the 2s bands of N, O and F, is left out, so its count can be short. That limit may run through a band here, so the marks and centres of N 2p may depend on it."]}, "run_times": {"this_property": ["Our DFT code, r²SCAN+rVV10 single point with density of states (56 atoms, 45 k-points, 420-point k-mesh for the density of states): 1.9 min on 16 vCPUs (AMD EPYC)."]}}